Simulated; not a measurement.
{"formula": "Sr3CaV4O12", "space_group": "P2/m", "property": "relaxed structure and formation energy", "method": {"name": "r²SCAN+U (U = 1 eV on V)", "program": "dft", "known_error": "On oxides and halides with a U in our tests, it missed measured formation enthalpies by 0.03 eV per atom and volumes by 1% on average. Its competing phases and elements may have used any of our builds. Put on one zero, their energies agreed within 0.13 meV per atom in nine of ten, but about one magnetic run in fifty ended in another state."}, "notes": ["The hull is built from a list of measured and predicted phases of these elements, in the same method. Most of those were relaxed by a learned potential and then loosely by DFT, which in a few left the potential's cell as it was.", "The energies of the metals with a U, and of O₂, F₂ and Cl₂, each have a shift that is fitted to measured formation enthalpies.", "A label such as Sr1 counts that element's sites, in the structure's order.", "The formation energy is relative to fcc Sr (ferromagnetic in r²SCAN, unlike the real metal; the moments lower that metal by about 8 meV per Sr atom), fcc Ca, V's fitted energy and O₂'s fitted energy.", "In our tests on six oxides and oxyhalides of Ti or V with one d electron, the gap in r²SCAN with a U was 0.1 to 0.7 eV too narrow in three, but about 0.8 too wide in the three whose measured gaps are only 0.1 to 0.2 eV.", "r²SCAN+U can choose the wrong magnetic order, or give one to a crystal that really has none.", "A U can give moments to a compound with one d electron that really has none, as it does the metal SrVO₃, and VO₂, whose ions really pair."], "caution": "Some of these results are doubtful; see the notes after them.", "values": {"formation_energy_eV_per_atom": -2.939, "energy_above_hull_meV_per_atom": 32, "band_gap_eV": 0.13, "density_g_per_cm3": 5.11, "volume_Å3_per_atom": 11.34, "magnetic_order": "antiferromagnetic", "kind_of_order_is_decided_in_this_method": true, "net_moment_μB_per_formula_unit": 0.0, "dimensions_of_bonding": 3, "is_polar": false, "nearest_neighbours_Å": {"V–O": 1.83, "Ca–O": 2.56, "Sr–O": 2.6}, "neighbours": {"Sr1 and Sr2": "12 O at 2.60 to 2.90 Å [SrO₁₂ cuboctahedron]", "Ca": "12 O at 2.56 to 2.88 Å [CaO₁₂ cuboctahedron]", "V1, V2 and V3": "6 O at 1.83 to 2.00 Å [VO₆ octahedron]", "O1, O4 and O7": "2 V at 1.83 to 2.00 Å (172 to 180° apart) and 4 Sr at 2.65 to 2.83 Å", "O2 and O5": "2 V at 1.83 to 1.97 Å (167 to 180° apart), 2 Ca at 2.68 to 2.88 Å and 2 Sr at 2.60 to 2.69 Å", "O3": "2 V at 1.97 Å (178° apart), 1 Ca at 2.61 Å and 3 Sr (1 at 2.67, 1 at 2.69 and 1 at 2.76 Å)", "O6": "2 V at 1.85 and 1.96 Å (166° apart), 2 Ca at 2.56 Å and 2 Sr at 2.90 Å"}, "shortest_distances_of_other_pairs_Å": {"Ca–V": 3.3, "Sr–V": 3.32, "V–V": 3.75, "Sr–Ca": 3.78, "Sr–Sr": 3.8, "Ca–Ca": 3.94}, "lowest_mixture_of_other_formulas": [{"formula": "Sr3V2O8", "space_group": "R-3m", "share_of_atoms": 0.65, "formation_energy_eV_per_atom": -3.057, "structure_is_from": "the Materials Project"}, {"formula": "CaV2O4", "space_group": "P2_1/c", "share_of_atoms": 0.35, "formation_energy_eV_per_atom": -2.81, "structure_is_from": "the Materials Project"}], "energy_above_that_mixture_meV_per_atom": 32}, "structure": {"cell": {"a": 5.358, "b": 3.936, "c": 10.757, "beta": 90.27}, "sites": [["Sr", "1a", 0, 0, 0], ["Sr", "2m", 0.4981, 0, 0.7497], ["Ca", "1c", 0, 0, 0.5], ["V", "1e", 0.5, 0.5, 0], ["V", "1h", 0.5, 0.5, 0.5], ["V", "2n", -0.0022, 0.5, 0.7462], ["O", "1d", 0.5, 0, 0], ["O", "1g", 0.5, 0, 0.5], ["O", "2m", -0.0006, 0, 0.7431], ["O", "2n", 0.2544, 0.5, 0.8605], ["O", "2n", 0.2718, 0.5, 0.359], ["O", "2n", 0.2254, 0.5, 0.6041], ["O", "2n", 0.2437, 0.5, 0.1125]], "relaxed_in": "r²SCAN+U (U = 1 eV on V)", "before_relaxation": {"source": "a calculated one from the Materials Project", "space_group": "P2/m", "cell": {"a": 5.472, "b": 3.982, "c": 10.933, "beta": 90.1}, "sites": [["Sr", "1a", 0, 0, 0], ["Sr", "2m", 0.4996, 0, 0.7489], ["Ca", "1c", 0, 0, 0.5], ["V", "1e", 0.5, 0.5, 0], ["V", "1h", 0.5, 0.5, 0.5], ["V", "2n", 0.0002, 0.5, 0.7473], ["O", "1d", 0.5, 0, 0], ["O", "1g", 0.5, 0, 0.5], ["O", "2m", 0.0007, 0, 0.7436], ["O", "2n", 0.2391, 0.5, 0.8704], ["O", "2n", 0.2443, 0.5, 0.3721], ["O", "2n", 0.2528, 0.5, 0.6184], ["O", "2n", 0.2595, 0.5, 0.1218]]}}, "notes_on_the_results": {"notes": ["DFT reaches this structure both by itself and after a learned potential has taken the relaxation's first steps. No distortion of lower symmetry was looked for, except any that an order of spins or orbitals brings, so the crystal may be unstable against one.", "Through its 12 O, Sr1 shares faces with 6 Sr and 8 V, and corners with 10 Sr and 2 Ca. Through its 12 O, Sr2 shares faces with 4 Sr, 2 Ca and 8 V, and corners with 8 Sr and 4 Ca. Through its 12 O, Ca shares faces with 4 Sr, 2 Ca and 8 V, and corners with 10 Sr and 2 Ca. Through its 6 O, V1 shares faces with 8 Sr, and corners with 6 V (V–O–V 172 to 180°). Through its 6 O, V2 shares faces with 4 Sr and 4 Ca, and corners with 6 V (V–O–V 166 to 180°). Through its 6 O, V3 shares faces with 6 Sr and 2 Ca, and corners with 6 V (V–O–V 166 to 178°).", "Another structure of this formula, one from the Materials Project in space group Pmmm, lies 8 meV per atom above the crystal.", "Occupations of the d shells' natural orbitals, out of 1 for each spin, with U = 1 eV on V: V1, majority 0.95, 0.35, 0.30, 0.28, 0.24 and minority 0.31, 0.27, 0.21, 0.19, 0.15; V2, majority 0.94, 0.35, 0.29 × 2, 0.23 and minority 0.31, 0.28, 0.21, 0.19, 0.16; V3, majority 0.94, 0.35, 0.30, 0.28, 0.24 and minority 0.31, 0.27, 0.21, 0.19, 0.15.", "The electrons with a U may settle in several states, and this is the lowest that a search found in this cell.", "Whether the band gap is direct is left open, since the calculated cell, of 40 atoms, is nearly 8 copies of a smaller one, whose bands it folds together."]}, "run_times": {"relaxation_and_ground_state": ["The learned potential PET-OMat, first guess at the structure, which DFT may not use (20 atoms): 14 s on 4 vCPUs (AMD EPYC).", "r²SCAN+U single point, 6 runs: from 14 s to 37 s (both of those: 20 atoms, 48 k-points, spin-polarised) on 4 vCPUs, summing to 2.3 min.", "r²SCAN+U single point, 25 runs (spin-polarised): from 8 s (20 atoms, 48 k-points) to 75 s (40 atoms, 72 k-points, light settings) on 16 vCPUs (AMD EPYC), summing to 10 min.", "r²SCAN+U search for the lowest filling of the orbitals, 3 runs (spin-polarised, light settings): from 22 s (40 atoms, 6 k-points) to 5.7 min (20 atoms, 12 k-points) on 4 vCPUs, summing to 9.3 min.", "r²SCAN+U relaxation, 6 runs (spin-polarised): from 35 s (20 atoms, 168 k-points, 11 steps) to 2.7 min (40 atoms, 80 k-points, 10 steps) on 16 vCPUs (AMD EPYC), summing to 8.2 min.", "r²SCAN+U relaxation (20 atoms, 72 k-points, spin-polarised, 12 steps): 82 s on 4 vCPUs (Intel Xeon 6975P-C).", "r²SCAN+U relaxation, 2 runs (spin-polarised): 7 s (40 atoms, 48 k-points, 8 steps) and 9 s (20 atoms, 360 k-points, 9 steps) on one H100 GPU.", "r²SCAN+U single point (40 atoms, 72 k-points, spin-polarised, light settings): 59 s on 16 vCPUs (AMD EPYC).", "r²SCAN+U single point with band energies, 3 runs (40 atoms, 96 k-points, spin-polarised): from 37 s (bands at 8 k-points) to 89 s (bands at 104 k-points) on 16 vCPUs (AMD EPYC), summing to 3.1 min.", "Together these used 6.9 vCPU-hours and 15 s of an H100."]}}